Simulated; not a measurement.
{"formula": "Cs2WOCl5", "space_group": "I4mm", "property": "refractive index and optical absorption", "method": {"name": "r²SCAN+U+rVV10 by independent particles, moved to HSE06's gap, without excitons, local fields, phonons or spin–orbit coupling", "program": "dft", "known_error": "We have no test on magnets, and in our tests on 54 other crystals with direct gaps over 1.2 eV, it missed the refractive index measured below the gap by 3% on average."}, "notes": ["In a magnet one shift for all transitions is crude, and those within an ion's own shell, which colour many such crystals, are missing. If p, d or f levels of W form a band edge, spin–orbit coupling mixes them, which can brighten a weak or forbidden transition, though not one that parity forbids, and can shrink the spread between polarisations.", "Spin–orbit coupling, which is left out, may change the gap and this spectrum.", "The onsets share the error of HSE06's gap. In our one test on a magnet of a 4d or 5d metal HSE06's gap was about 2 eV wider than the measured one, and in 44 magnetic insulators of 3d metals it missed by 0.7 eV on average.", "The remaining notes are on the crystal's structure and ground state.", "The magnetic orders were compared without spin–orbit coupling, which is strong on W, and can change which is lowest.", "r²SCAN+U+rVV10 can choose the wrong magnetic order, or give one to a crystal that really has none.", "A U can give moments to a compound with one d electron that really has none, as it does the metal SrVO₃, and VO₂, whose ions really pair."], "caution": "Some of these results are doubtful; see the notes after them.", "values": {"refractive_index_at_long_wavelengths": 1.86, "electronic_permittivity": 3.45, "refractive_index_at_589_nm": 1.91, "refractive_index_at_589_nm_by_polarisation": {"across c": 1.9, "along c": 1.93}, "birefringence_at_long_wavelengths": 0.026, "birefringence_at_589_nm": 0.027, "abbe_number": 19, "onset_of_direct_absorption_at_1_per_μm_eV": 3.11, "onset_above_band_gap_eV": 0.4, "onset_of_direct_absorption_at_10_per_μm_eV": 4.23, "direct_absorption_at_589_nm_per_μm": 0, "efficiency_of_an_ideal_solar_cell_0.5_μm_thick_by_direct_absorption_percent": 1.8}, "structure": {"cell": {"a": 7.105, "c": 10.232}, "sites": [["Cs", "4b", 0, 0.5, 0], ["W", "2a", 0, 0, 0.2296], ["O", "2a", 0, 0, 0.0629], ["Cl", "2a", 0, 0, 0.4793], ["Cl", "8c", 0.2387, 0.2387, 0.2506]], "relaxed_in": "r²SCAN+U+rVV10 (U = 3 eV on W)", "starting_structure": "a calculated one from the Alexandria database"}, "ground_state": {"method": "r²SCAN+U+rVV10", "program": "dft", "energy_above_hull_meV_per_atom": 0, "magnetic_order": "antiferromagnetic"}, "notes_on_the_results": {"notes": ["Every transition is moved down by 0.21 eV, which makes the least direct gap 2.76 eV, as in HSE06. The band gap in HSE06 is 2.71 eV, and without phonons nothing is absorbed between the two.", "The transition across r²SCAN+U+rVV10's least direct gap is forbidden or nearly so: its Kane energy 2|p|²/m is under 0.01 eV. The first transition at that point whose mean Kane energy is 1 eV or more lies 1.95 eV higher.", "Direct absorption that is under 1 per μm, but can still matter in a thick piece, begins at the least direct gap of 2.76 eV.", "Some polarisation reaches 1 per μm at 3.10 eV, and each has done so by 3.53 eV. But they don't all reach it at once until 3.71 eV. By axis, it is first reached at 3.11 eV across c and 3.53 eV along c.", "Up to 10 eV, the mean ε₂, smoothed by 0.1 eV, has 6 peaks, of which the lowest in energy and the most prominent are 0.25 at 3.2 eV, 3.3 at 4.7 eV, 4.1 at 7.4 eV and 3.5 at 8.5 eV.", "Sunlight (AM1.5G) offers 3.9 mA/cm² above the band gap of 2.71 eV, of which a film 500 nm thick on a mirror, with no reflection at its front, absorbs 0.8 by direct transitions. With only the radiative loss of a perfect absorber with that gap, a film's efficiency would be 1.8%.", "The order of its spins splits polarisations that the given structure makes alike, so the spread of the onsets is unsure, and the birefringence may owe something to that order.", "The remaining notes are on the crystal's structure and ground state.", "The gap in r²SCAN+U+rVV10 may be too narrow, but a U on Mo or W can also open a gap in a crystal that is really a metal."]}, "run_times": {"this_property": ["HSE06 single point with band energies (18 atoms, 16 k-points, bands at 4 k-points, spin-polarised): 76 s on 16 vCPUs (Intel Xeon).", "HSE06 single point with band energies (18 atoms, 16 k-points, bands at 4 k-points, spin-polarised): 40 s on 32 vCPUs (Intel Xeon).", "PBEsol+U single point, 2 runs (18 atoms, 4 k-points, spin-polarised): 8 to 10 s each on 4 vCPUs (Intel Xeon).", "PBEsol+U search for the lowest filling of the orbitals (18 atoms, 4 k-points, spin-polarised, light settings): 14 s on 4 vCPUs (Intel Xeon).", "r²SCAN+U+rVV10 single point with independent-particle optics (18 atoms, 72 k-points, 36-point k-mesh for the optics, 175 bands, k·p interpolation between the k-points, spin-polarised): 97 s on 16 vCPUs (Intel Xeon).", "r²SCAN+U+rVV10 single point with independent-particle optics (18 atoms, 72 k-points, 1 k-point for the optics, 49 empty bands, spin-polarised): 30 s on 16 vCPUs (AMD EPYC).", "Together these used 78 vCPU-minutes."]}}